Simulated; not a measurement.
{"material": "amorphous Si₈₈P₁₂ oxide", "family": "silicate glasses and oxynitrides", "design": {"base": "Si", "second": "P", "second_percent": 12, "third": null, "third_percent": 0, "fourth": null, "fourth_percent": 0, "nitrogen": 0}, "nominal_atomic_percent": {"O": 67.32, "P": 3.92, "Si": 28.76}, "method": "One cell of this glass, which learned potentials quenched from the melt and DFT then relaxed. One cell's values scatter about the glass's. Springs kept the hot anions from pairing. So fast a quench leaves more disorder than a real glass has, and the composition may really crystallise or unmix. VASP then calculated the cells in r²SCAN+rVV10 at one k-point, without spin. A cell counts as relaxed if no force is over 0.15 eV/Å. A learned potential proposes how the ions follow a strain or a field, and directions in which it slides are pinned. That can leave one cell's modulus a fifth too high. The moduli are Voigt's averages, an upper bound. Neighbours are counted within 1.32 times the cation's usual distance to its three nearest anions, and their means are over the cations. The mean bond length averages each kind of bond's median. The formation energy is from the elements' crystals and molecules, whose runs had their own cutoff and k-meshes, with no correction. The electrons' responses are plain r²SCAN's. The spectrum is of independent electrons on a finer mesh, with the empty bands raised by HSE06's shift. Tauc's line is fitted where α is 30,000 to 200,000 per cm, and no gap is given where it ends well below the cells' lowest transitions. The index is at 633 nm, from ε∞ in a finite field, with that spectrum's dispersion.", "check_against_measurements": {"summary": "Against measurements on dense films and bulk glasses of oxides and oxynitrides, this method's mean error, and its root-mean-square error in a change, were: density 1% low and 5% (45 cases); Young's modulus 18% low and 21% (29 cases); index 1% high and 3% (34 cases); dielectric constant κ 3% low and 37% (76 cases); Tauc gap 13% low and 23% (31 cases, and 1 with no value). Over amorphous materials of all sorts, they were 1% high and 2% for 50 bond lengths, and 1% high and 13% for 53 coordination numbers. No formation energy or thermal conductivity was compared.", "properties": {"density": {"bar": "met", "least_change_taken_as_resolved": "12%"}, "Young's modulus": {"bar": "missed, with an error in a change of 21% (23% among films), against a bar of 11% and 64% for predicting no change", "least_change_taken_as_resolved": "26%"}, "refractive index": {"bar": "missed, with an error in a change of 4.1% among films, against a bar of 3.5% and 19% for predicting no change", "least_change_taken_as_resolved": "7%"}, "dielectric constant κ": {"bar": "missed, with an error in a change of 37% (45% among films), against a bar of 15% and 90% for predicting no change", "least_change_taken_as_resolved": "57%"}, "Tauc gap": {"bar": "missed, with an error in a change of 23%, against a bar of 9% and 39% for predicting no change", "least_change_taken_as_resolved": "26%"}, "mean bond length": {"bar": "missed, with an error in a change of 2.7% among films, against a bar of 2% and 22% for predicting no change", "least_change_taken_as_resolved": "4%"}, "mean coordination number": {"bar": "missed, with an error in a change of 13% (15% among films), against a bar of 10% and 69% for predicting no change", "least_change_taken_as_resolved": "17%"}}}, "atoms_in_the_cell": {"O": 68, "P": 4, "Si": 29}, "density_g_per_cm3": 2.191, "youngs_modulus_gpa": 53.206, "mean_coordination": 4.0, "mean_bond_length_angstrom": 1.61, "formation_energy_ev_per_atom": -2.885, "bulk_modulus_gpa": 20.146, "shear_modulus_gpa": 25.101, "failures": [], "structure_from_the_learned_potential": {"cubic_cell_side_angstrom": 11.584, "positions_angstrom": {"O": [[11.509, 8.312, 1.329], [11.578, 5.455, 4.122], [5.48, 3.943, 1.735], [1.238, 2.083, 7.634], [5.464, 10.648, 9.001], [3.556, 2.465, 0.715], [9.504, 4.796, 8.716], [9.042, 9.015, 4.506], [4.999, 8.546, 1.517], [6.549, 1.476, 6.927], [9.402, 9.943, 1.087], [0.713, 6.772, 10.968], [4.133, 7.303, 5.648], [2.855, 10.642, 8.96], [2.015, 4.002, 3.225], [9.255, 4.932, 5.234], [9.621, 2.674, 7.226], [1.009, 8.933, 9.619], [7.34, 3.396, 8.413], [1.62, 0.072, 5.919], [5.823, 1.329, 1.504], [7.502, 5.632, 1.435], [8.991, 11.331, 8.935], [9.969, 0.352, 11.346], [4.946, 9.152, 3.937], [0.358, 4.184, 9.092], [2.708, 9.501, 4.966], [4.777, 5.816, 8.739], [5.883, 8.169, 8.464], [10.006, 5.194, 1.571], [11.359, 5.066, 6.729], [10.516, 7.279, 5.718], [4.581, 7.49, 10.736], [7.776, 2.968, 1.017], [7.015, 3.813, 5.977], [5.101, 3.518, 7.444], [2.411, 2.521, 5.35], [7.459, 0.88, 10.935], [11.191, 6.802, 8.655], [2.41, 6.484, 3.968], [9.849, 9.462, 7.07], [2.763, 4.195, 8.182], [4.184, 0.906, 10.312], [9.302, 0.236, 6.334], [9.318, 2.284, 9.754], [10.283, 8.495, 10.567], [8.386, 0.488, 1.731], [3.251, 8.023, 8.561], [2.077, 2.488, 10.089], [2.537, 8.103, 0.793], [1.436, 9.33, 7.16], [4.08, 2.366, 3.306], [10.898, 0.154, 2.137], [4.039, 10.021, 11.208], [7.067, 7.246, 5.263], [11.35, 1.812, 5.484], [8.969, 7.448, 0.891], [7.364, 10.118, 7.277], [1.205, 6.009, 1.774], [8.889, 2.342, 4.768], [7.003, 8.316, 2.842], [11.58, 9.649, 5.063], [7.451, 4.038, 3.454], [4.96, 6.731, 3.233], [4.495, 3.507, 10.038], [8.913, 6.73, 3.255], [4.057, 4.632, 4.747], [4.855, 9.701, 6.571]], "P": [[8.955, 6.178, 1.799], [5.496, 8.154, 2.908], [9.775, 11.468, 1.265], [6.508, 2.918, 7.153]], "Si": [[10.246, 8.869, 5.595], [4.15, 8.912, 5.376], [7.99, 7.799, 4.164], [8.856, 10.705, 7.423], [1.12, 7.301, 0.851], [10.654, 5.707, 5.411], [1.341, 5.473, 3.27], [4.306, 4.296, 8.63], [1.401, 10.073, 5.734], [9.802, 1.711, 5.938], [3.144, 3.357, 4.188], [3.918, 6.222, 4.465], [4.721, 2.504, 1.828], [4.637, 7.369, 9.107], [7.078, 4.132, 1.905], [11.012, 5.238, 8.298], [5.931, 9.659, 7.8], [3.564, 2.338, 10.695], [2.171, 9.235, 8.564], [10.089, 8.574, 0.585], [4.152, 10.96, 9.876], [8.908, 0.781, 10.169], [1.258, 1.632, 6.075], [11.555, 7.74, 9.897], [7.326, 1.414, 0.887], [3.981, 8.529, 0.228], [8.968, 3.289, 8.551], [8.195, 3.8, 4.842], [1.584, 3.218, 8.726]]}}, "structure_relaxed_by_dft": {"cubic_cell_side_angstrom": 11.538, "positions_angstrom": {"O": [[11.495, 8.252, 1.348], [11.519, 5.395, 4.092], [5.425, 3.929, 1.714], [1.179, 2.097, 7.644], [5.467, 10.615, 8.959], [3.514, 2.417, 0.754], [9.409, 4.787, 8.665], [9.001, 8.983, 4.487], [4.998, 8.55, 1.505], [6.509, 1.424, 6.881], [9.42, 9.923, 1.18], [0.707, 6.763, 10.891], [4.092, 7.324, 5.611], [2.856, 10.605, 8.859], [2.018, 3.952, 3.235], [9.187, 4.913, 5.225], [9.554, 2.65, 7.195], [0.981, 8.934, 9.525], [7.274, 3.326, 8.391], [1.579, 0.072, 5.965], [5.807, 1.31, 1.528], [7.458, 5.632, 1.428], [8.974, 11.289, 8.887], [9.937, 0.319, 11.31], [4.984, 9.148, 3.912], [0.315, 4.207, 9.099], [2.72, 9.545, 4.86], [4.799, 5.766, 8.681], [5.879, 8.133, 8.386], [9.953, 5.158, 1.543], [11.298, 5.04, 6.711], [10.482, 7.242, 5.668], [4.654, 7.432, 10.699], [7.732, 2.973, 0.994], [6.951, 3.768, 5.966], [5.04, 3.431, 7.432], [2.419, 2.515, 5.386], [7.43, 0.857, 10.898], [11.078, 6.807, 8.614], [2.385, 6.452, 3.932], [9.846, 9.416, 7.045], [2.725, 4.194, 8.183], [4.149, 0.903, 10.271], [9.292, 0.222, 6.278], [9.289, 2.278, 9.733], [10.247, 8.515, 10.554], [8.375, 0.51, 1.74], [3.254, 7.968, 8.58], [2.031, 2.49, 10.091], [2.566, 8.013, 0.772], [1.507, 9.202, 7.057], [4.098, 2.345, 3.348], [10.893, 0.244, 2.141], [4.0, 9.953, 11.117], [7.002, 7.221, 5.213], [11.311, 1.841, 5.45], [8.948, 7.431, 0.907], [7.355, 10.075, 7.217], [1.206, 5.927, 1.733], [8.836, 2.332, 4.729], [7.003, 8.272, 2.799], [0.005, 9.614, 5.01], [7.383, 4.031, 3.438], [4.929, 6.731, 3.204], [4.457, 3.494, 10.035], [8.895, 6.685, 3.247], [4.05, 4.634, 4.752], [4.823, 9.709, 6.536]], "P": [[8.917, 6.149, 1.786], [5.496, 8.14, 2.882], [9.768, 11.455, 1.293], [6.449, 2.86, 7.129]], "Si": [[10.219, 8.831, 5.558], [4.139, 8.93, 5.322], [7.959, 7.76, 4.136], [8.843, 10.66, 7.379], [1.138, 7.237, 0.834], [10.602, 5.666, 5.38], [1.331, 5.415, 3.24], [4.277, 4.258, 8.612], [1.412, 10.036, 5.682], [9.763, 1.71, 5.894], [3.151, 3.339, 4.215], [3.895, 6.22, 4.445], [4.692, 2.476, 1.85], [4.664, 7.316, 9.067], [7.021, 4.13, 1.884], [10.923, 5.237, 8.274], [5.919, 9.633, 7.748], [3.521, 2.321, 10.684], [2.181, 9.183, 8.498], [10.073, 8.56, 0.623], [4.134, 10.918, 9.808], [8.882, 0.768, 10.136], [1.246, 1.642, 6.09], [11.489, 7.746, 9.842], [7.299, 1.41, 0.891], [3.999, 8.473, 0.208], [8.905, 3.265, 8.523], [8.126, 3.783, 4.824], [1.535, 3.229, 8.737]]}}, "run_times": ["melt and quench on the learned potential PET-MAD-S 1.6 (with VASP's single points, to correct its pressure), 6 runs (101 atoms): 4,545 to 4,754 s each on 4 vCPUs (AMD EPYC).", "r²SCAN+rVV10 relaxation in VASP, 6 runs (101 atoms): 216 to 509 s each on 16 vCPUs (AMD EPYC, Intel Xeon).", "r²SCAN response to a field in VASP, 4 runs (101 atoms): 629 to 1,829 s each on 16 vCPUs (AMD EPYC, Intel Xeon).", "r²SCAN response to a field in VASP (again, by damped steps, as the Born charges had missed their sum rule), 2 runs (101 atoms): 1,678 to 2,145 s each on 16 vCPUs (AMD EPYC).", "r²SCAN+rVV10 force constants in VASP, 4 runs (101 atoms): 578 to 682 s each on 16 vCPUs (AMD EPYC).", "r²SCAN+rVV10 elastic constants in VASP, 6 runs (101 atoms): 649 to 1,135 s each on 16 vCPUs (AMD EPYC, Intel Xeon).", "HSE06 levels in VASP, 4 runs (101 atoms): 145 to 204 s each on 16 vCPUs (AMD EPYC).", "r²SCAN optical spectrum in VASP, 4 runs (101 atoms): 343 to 603 s each on 16 vCPUs (AMD EPYC, Intel Xeon)."]}